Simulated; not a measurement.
{"property": "adsorption energy", "adsorbate": "N", "adsorbate_name": "nitrogen atom", "adsorbate_formula": "N", "surface": "bare cubic TaN(100), distorted", "series": ["Adsorption of single atoms on bare cubic TaN(100), distorted, changing the element", "Adsorption of NHx on bare cubic TaN(100), distorted, changing the number of H", "Adsorption of N on the bare (100) faces of cubic nitrides and carbides, changing the compound"], "definition": "The energy of the slab with one adsorbate, less those of the relaxed clean slab and the free adsorbate, so that a negative one means binding. It has no zero-point, thermal or spin–orbit term.", "method": "Plane-wave PAW DFT, with a dipole correction and Gaussian smearing of 0.2 eV, extrapolated to none. r²SCAN+rVV10 relaxed the slabs at a cutoff of 570 eV with a Γ-centred 3×3 mesh. rev-vdW-DF2, vdW-DF2 and RPBE each relaxed the lowest structure and its references again, with no search of its own (so a looser form may be lower in it) and with the slab scaled to its own lattice, at 510 eV (570 for vdW-DF2). The free adsorbate is in a box, at Γ with 0.01 eV of smearing. The DFT code's cutoffs are the middle of a smooth edge, and its single points have its search for lower electronic states. The slab's runs have no spin, and that with the adsorbate was tested for a magnetic state.", "slab": "The slab was cut from the bulk crystal, with 3 atomic layers. The lowest is held at the bulk's places. The best arrangements from annealing with the learned potential PET-MAD-S were at most 0.01 eV lower in DFT. Its cell has 48 Ta and 48 N, and one adsorbate on one side, which is 0.65 per nm².", "search": "The learned potential PET-MAD with D3 and another learned potential proposed poses from 128 starts and 8 further moves. DFT took a few steps in 9 trials, and went on to relax 4. The search didn't look for reactions with the surface or for sites beneath it, which may lie lower. Starts were put in contact, so a barrier may lie between the gas and a structure here.", "known_errors": "Against 5 measured energies of small molecules on RuO₂, IrO₂ and TiN, r²SCAN+rVV10 failed our check. It missed them by 0.47 eV on average (41% of their mean), mostly binding too strongly. The other methods' errors in the energies were 31% in rev-vdW-DF2, 17% in vdW-DF2 and 36% in RPBE. Against the RPA on its own structures, on Cu, Ru, Mo and TiN, r²SCAN+rVV10 bound molecules more strongly by 0.42 eV on average (44%, in 38 cases), and atoms and radicals by 0.45 eV (12%, in 17). rev-vdW-DF2 did so by 21% and 13%. In 70 random cases, two searches that were at least as thorough as this one differed by over 0.05 eV in five (by up to 1.2 eV, or about 50%), and in a sixth only one of them found a minimum with the molecule whole. So a lower structure is missed in a few per cent or more. In 25 cases, 1.3 to 2 times the area moved the energy by 0.02 eV on average (1%), and 0.19 at most. On ten metallic faces two more held layers moved CO's and O's energies by 0.06 eV on average (2%), and by 0.13 at most. ", "notes": ["Real cubic TaN has vacancies. This perfect, thin slab distorts, which lifts one top N in four and lowers the energy by about 0.17 eV for each top Ta. That pattern is this cell's, not a measured one, and an adsorbate can change it.", "The energies here count from a higher, metastable form."], "doubts": ["Some of these results are doubtful; see the notes after them."], "adsorption_energy_eV": {"r²SCAN+rVV10": -5.01, "rev-vdW-DF2": -5.15, "vdW-DF2": -5.35, "RPBE": -4.96}, "agreement": "The 4 functionals agree on the sign. They span 0.39 eV, or 8% of r²SCAN+rVV10's value.", "the_same_from_half_of_N2_eV": {"r²SCAN+rVV10": -0.22, "rev-vdW-DF2": 0.01, "vdW-DF2": -0.23, "RPBE": 0.11}, "in_r²SCAN+rVV10": {"geometry": {"about": "A bond here is a distance within 0.4 Å of the sum of two covalent radii, or 0.3 Å with H.", "binding": "It is bonded to 1 Ta of the surface. Within the slab 1 Ta–N bond opened.", "bonds_to_the_surface": {"adsorbate N to surface Ta (which had 5 N among its neighbours)": {"ang": [1.71], "bond_index_ICOBI": [2.64]}}, "height_of_its_lowest_N_over_the_outermost_N_ang": 1.96, "largest_move_in_the_slab_but_for_H_ang": {"Ta": 0.73}, "shortest_distance_to_its_periodic_images_ang": 12.41}, "parts_of_the_energy_eV": {"straining_the_slab": 2.19, "joining_the_two_in_those_shapes": -7.2}, "rVV10's_term_within_the_whole_eV": -0.02, "bader_charges_e": {"net_on_the_adsorbate's_atoms": -1.12, "at_its_closest_bonds_before_and_after": {"surface Ta (which had 5 N among its neighbours)": [1.82, 2.2]}}, "work_function_clean_and_covered_eV": [3.35, 4.14], "d_band_centre_of_the_clean_site_from_the_fermi_level_eV": {"Ta": 0.56}, "moments_muB": {"free_adsorbate": 3.0, "clean_slab": 0.0, "slab_with_the_adsorbate": 0.0, "of_which_on_the_adsorbate_by_hirshfeld": 0.0}, "vibrations": {"about": "Harmonic and unscaled. The slab is fixed. Modes against the surface are rough, and those under 100 cm⁻¹ aren't listed.", "adsorbed_per_cm": [981, 195, 189], "change_of_zero_point_energy_on_adsorption_eV": 0.08}, "other_relaxed_structures": [{"binding": "It is bonded to 2 Ta of the surface.", "closest_bonds": ["adsorbate N to surface Ta (which had 5 N among its neighbours), 1.92 Å", "adsorbate N to surface Ta (which had 5 N among its neighbours), 1.92 Å"], "energy_from_the_same_zero_eV": -5.0}, {"binding": "It is bonded to 2 Ta of the surface.", "closest_bonds": ["adsorbate N to surface Ta (which had 5 N among its neighbours), 1.85 Å", "adsorbate N to surface Ta (which had 5 N among its neighbours), 2.00 Å"], "energy_from_the_same_zero_eV": -4.95}, {"binding": "It is bonded to 1 N and 2 Ta of the surface, in a hollow with no atom of the next layer beneath it. Within the slab 2 Ta–N bonds opened.", "closest_bonds": ["adsorbate N to surface Ta (which had 5 N among its neighbours), 2.06 Å", "adsorbate N to surface Ta (which had 5 N among its neighbours), 2.06 Å"], "energy_from_the_same_zero_eV": -4.82}], "structure": {"about": "In Å, from the slab's nearest atom, with z along the outward normal.", "cell_ang": [[12.409, 0.0, 0.0], [0.0, 12.409, 0.0], [0.0, 0.0, 22.0]], "adsorbate": ["N -0.09 0.06 1.71"], "nearest_atoms_of_the_slab": ["Ta 0.00 0.00 0.00", "N -1.52 1.57 -0.67", "N -1.53 -1.58 -0.60", "N 1.58 -1.56 -0.48", "N 1.62 1.52 -0.57", "Ta -3.18 -0.11 -0.71", "Ta 0.16 3.16 -0.74", "Ta 3.16 -0.11 -0.75", "Ta 0.15 -3.21 -0.76", "N 0.09 -0.12 -2.80"]}}, "as_the_other_functionals_relaxed_it": {"rev-vdW-DF2": {"lattice_longer_by_percent": 0.4, "bond_from_its_N_to_Ta_ang": 1.73}, "vdW-DF2": {"lattice_longer_by_percent": 2.9, "bond_from_its_N_to_Ta_ang": 1.74, "note": "Relaxed again without the adsorbate, its slab ended 0.05 eV below its first form in this functional, and its energies count from that lower one."}, "RPBE": {"lattice_longer_by_percent": 1.2, "bond_from_its_N_to_Ta_ang": 1.73}}, "orbital_levels_from_the_vacuum_eV": {"about": "An empty level within 1.2 eV of the vacuum is left out.", "r²SCAN+rVV10": {"free_adsorbate": {"highest_filled": -8.85, "lowest_empty": -3.11}}}, "notes_on_the_results": {"doubts": ["In vdW-DF2 an atom of the slab far from the adsorbate moved by 0.5 Å, so that value may depend on the size of the cell, and compare two forms of the slab."]}, "runs_below": "They are those on the slab with its adsorbate, and any that ran out of memory. The references' had like inputs, and are left out with their warnings. The first steps were stopped after six on purpose, which the DFT code can call a failure.", "run_times": ["run in the DFT code that needed more memory, 16 runs: 147 to 644 s each on 8 vCPUs (AMD EPYC).", "relaxations with a learned potential, and not DFT (97 atoms): 11 s on one shared H100.", "search for poses with the learned potential PET-MAD-S 1.6.0 and D3 (97 atoms): 548 s on 16 vCPUs (AMD EPYC).", "r²SCAN+rVV10 first steps from several poses in the DFT code, 3 runs (97 atoms): 434 to 1,785 s each on 16 vCPUs (AMD EPYC).", "r²SCAN+rVV10 relaxation, 4 runs (97 atoms): 487 to 889 s each on 16 vCPUs (AMD EPYC).", "r²SCAN+rVV10 forces at displaced structures, for vibrations, in the DFT code (97 atoms): 1,072 s on 16 vCPUs (AMD EPYC).", "r²SCAN+rVV10 single point, 4 runs (97 atoms): 443 to 8,508 s each on 16 vCPUs (AMD EPYC).", "rev-vdW-DF2 relaxation (97 atoms): 403 s on 16 vCPUs (AMD EPYC).", "rev-vdW-DF2 single point (97 atoms): 127 s on 16 vCPUs (AMD EPYC).", "vdW-DF2 relaxation (97 atoms): 443 s on 16 vCPUs (AMD EPYC).", "vdW-DF2 single point (97 atoms): 109 s on 16 vCPUs (AMD EPYC).", "RPBE relaxation (97 atoms): 694 s on 8 vCPUs (AMD EPYC).", "RPBE single point (97 atoms): 98 s on 16 vCPUs (AMD EPYC)."]}